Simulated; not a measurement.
{"formula": "V2Te2O9", "space_group": "P2_1/c", "property": "point defect", "of": {"defect": "Te on V's site", "site": ["V", "4e", -0.0012, 0.249, 0.0397]}, "method": {"name": "HSE06 supercell at one k-point, with the atoms held where r²SCAN left them after a search in PBEsol, and corrected for its size", "program": "VASP 6.6.1, with our DFT code for the band gap and the permittivities, and pydefect 0.10.1 for the correction"}, "notes": ["Charges from +1 to −1 were calculated, in a supercell of 104 atoms whose images lie 12.0 Å apart. There, at one mean-value k-point, away from Γ, VASP relaxed twelve defect structures with PBEsol, and then, with r²SCAN, the best at each charge that the defect held. A relaxation stops, often at its first step in the second functional, once it is predicted to gain under 4 meV more in the first or 8 meV in the second, and that gain is counted. One that runs out of steps may have up to 50 meV left. The size correction (after Kumagai and Oba) uses a static permittivity of 14 to 22 by axis. Of two sites it is on the one that is lowest at a charge of +1, by 0.72 eV in PBEsol. Its other charges were started only there, and on another site its levels may differ.", "VASP then ran HSE06 on three of the defect's structures and on the perfect cell, with the atoms held. Those are the states that were stable in r²SCAN or might become so, and the hybrid hasn't tested any other charge. The valence-band top is the perfect cell's highest level, moved by r²SCAN's step from its k-point to the true top, and the gap of 3.2 eV is HSE06's by our DFT code. These values leave out spin–orbit coupling, which hardly changes the ground state's gap.", "Only the nearest neighbours are listed, so longer bonds may be left out.", "The remaining notes are on the crystal's structure and ground state.", "In our tests on thirteen oxides of pentavalent V, the gap in r²SCAN was from 13% narrower than the measured one to 30% wider, and more often wider."], "caution": "Some of these results are doubtful; see the notes after them.", "structure": {"cell": {"a": 7.23, "b": 9.583, "c": 10.112, "beta": 93.96}, "sites": [["V", "4e", -0.0012, 0.249, 0.0397], ["V", "4e", 0.2915, 0.537, 0.2645], ["Te", "4e", 0.1377, 0.0205, 0.2881], ["Te", "4e", 0.4565, 0.2207, 0.5623], ["O", "4e", 0.0727, 0.6378, 0.57], ["O", "4e", 0.0611, 0.6394, 0.3058], ["O", "4e", 0.0951, 0.0601, 0.6739], ["O", "4e", 0.1695, 0.1512, 0.4292], ["O", "4e", 0.1906, 0.6417, 0.9498], ["O", "4e", 0.2435, 0.1963, 0.125], ["O", "4e", 0.3472, 0.0422, 0.8983], ["O", "4e", 0.4081, 0.7024, 0.2802], ["O", "4e", 0.4452, 0.0418, 0.6433]], "relaxed_in": "r²SCAN", "starting_structure": "a measured one from the Crystallography Open Database"}, "values": {"host_band_gap_eV": 3.23, "stable_charges": [1, 0, -1], "transition_levels": [{"charges": "+1/0", "above_valence_band_eV": 1.97, "below_conduction_band_eV": 1.27}, {"charges": "0/-1", "above_valence_band_eV": 3.02, "below_conduction_band_eV": 0.22}]}, "ground_state": {"method": "r²SCAN", "program": "our DFT code", "energy_above_hull_meV_per_atom": 0, "magnetic_order": "none"}, "notes_on_the_results": {"notes": ["As the Fermi level rises through the gap, the defect's charge goes from +1 to 0, then −1. (+1/0) lies 1.97 eV above the valence-band top and 1.27 eV below the conduction-band bottom. (0/−1) lies 3.02 eV above the valence-band top and 0.22 eV below the conduction-band bottom.", "Counting from the valence-band top, the study from r²SCAN's energies, in the same gap, has (+1/0) at 2.28 eV; (0/−1) at 2.51 eV.", "At a charge of +1, it has 6 O at 1.81 to 2.13 Å, where V had 5 O at 1.60 to 1.98 Å. At a charge of 0, with one unpaired electron and 84% of the atoms' spin on one V, it has 6 O at 1.82 to 2.12 Å, where V had 5 O at 1.60 to 1.98 Å. At a charge of −1, it has 6 O at 1.98 to 2.41 Å, where V had 6 O at 1.60 to 2.35 Å.", "At a charge of +1, HSE06 leaves a force of 1.0 eV/Å, net of any in the perfect cell, on an atom, so that state might gain up to some tenths of an eV by relaxing.", "In the study in r²SCAN, the last electron at a charge of −1 is bound hardly more deeply, if at all, than one that traps itself in the perfect crystal, which gains 0.60 eV with its self-interaction avoided. So it may belong or pass to the host, and that charge may not be stable. In such a compound of V, HSE06's gap may be too wide as well as too narrow, and the levels' depths err with it."], "on_the_method": {"known_error": "This sort of defect wasn't checked systematically, but donors' levels deeper than 0.1 eV were 0.3 eV from measured ones on average, and anion vacancies' 0.5 eV."}}, "run_times": {"this_property": ["Our DFT code, r²SCAN single point (52 atoms, 16 k-points): 13 s on 16 vCPUs (AMD EPYC).", "Our DFT code, HSE06 single point with band energies (52 atoms, 16 k-points, bands at 3 k-points): 6.9 min on 32 vCPUs (AMD EPYC).", "Our DFT code, r²SCAN single point with band energies (52 atoms, 36 k-points, bands at 4 k-points): 22 s on 16 vCPUs (AMD EPYC).", "Our DFT code, r²SCAN DFPT Γ-point phonons, permittivity and Born charges with their ground state (52 atoms, 24 k-points, further k-points of its own for the field's response): 5.8 min on 16 vCPUs (AMD EPYC).", "pydefect, finite-size charge corrections, 13 runs: 2 to 3 s each on 4 vCPUs, summing to 29 s.", "Its runs, timed or not, include those on the perfect crystal, and the semilocal search for the defect's structures."]}}